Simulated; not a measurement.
{"series": "A free film of tetragonal (P4₂/nmc) HfO2 with (100) faces, 8 layers of cations thick, at its crystal's own lattice, with n × (HF taken up) on each face of the cell", "what_changes": "the number n", "about": "These values are gathered from the members' own records, and the series may have further members that aren't given here. A pair of members is compared in the methods that have both. The methods disagree on it if two put it in opposite orders, each by more than any stated margin, and it's otherwise too close to tell if one is within that margin. Signs are counted likewise. A percentage is null where the mean size is within the margin. Agreement between methods doesn't show that they're right.", "quantities": [{"quantity": "the mean surface energy of its two faces, against free HF at 0 K, in J/m²", "methods_and_checks": ["Single points, in VASP unless another code is named, on r²SCAN+rVV10 structures that the learned potential PET-MAD searched, at 0 K with static nuclei. One-shot HSE06 is HSE06's energy and levels on r²SCAN+rVV10's orbitals, without self-consistency. It hasn't been checked against measurements. A search with twice the effort, from another seed, found a lower form, by over 0.02 J/m², in 3 of 34 films with an ending or moved ions that keep their phase. The largest gain was 0.09 J/m², or 8% of their mean surface energy. The records give the forms so found, but a film with no such start may have missed as much."], "members": [{"member": "n = 1", "note": "A film that we count as having left this phase is 0.05 J/m² lower in r²SCAN+rVV10.", "r²SCAN+rVV10": 0.689, "r²SCAN": 0.47, "PBEsol": 0.437, "LDA": 0.542, "one-shot HSE06": 0.392, "HSE06": 0.388}, {"member": "n = 3", "note": "A film that we count as having left this phase is 0.14 J/m² lower in r²SCAN+rVV10. Any faces with which it leaves its phase are passed over, so its faces needn't be those that it has at other thicknesses. It was cut through a plane of cations, which left at least one face grooved or stepped, with its outer plane only partly filled. Its layers here are equal groups of cations in order of their heights as cut, and one may span two planes. It lies on another cut of the crystal than the one that breaks the fewest bonds, on which it ended higher or left its phase. Like films may lie on either cut, and a difference between them can be mainly due to that.", "r²SCAN+rVV10": -0.867, "r²SCAN": -0.988, "PBEsol": -0.858, "LDA": -1.046, "one-shot HSE06": -0.871}], "agreement": {"margin": 0.02, "all methods": {"on_each_member's_sign": {"agree": 2, "disagree": 0}, "on_each_pair's_order": {"agree": 1, "disagree": 0}}, "r²SCAN against r²SCAN+rVV10": {"on_each_member's_sign": {"agree": 2, "disagree": 0}, "on_each_pair's_order": {"agree": 1, "disagree": 0}, "mean_difference": -0.17, "mean_absolute_difference_as_percent_of_the_mean_size": 21.9, "mean_absolute_difference_in_changes_between_members_as_percent_of_their_mean_size": 6.3}, "PBEsol against r²SCAN+rVV10": {"on_each_member's_sign": {"agree": 2, "disagree": 0}, "on_each_pair's_order": {"agree": 1, "disagree": 0}, "mean_difference": -0.121, "mean_absolute_difference_as_percent_of_the_mean_size": 16.8, "mean_absolute_difference_in_changes_between_members_as_percent_of_their_mean_size": 16.8}, "LDA against r²SCAN+rVV10": {"on_each_member's_sign": {"agree": 2, "disagree": 0}, "on_each_pair's_order": {"agree": 1, "disagree": 0}, "mean_difference": -0.163, "mean_absolute_difference_as_percent_of_the_mean_size": 21.0, "mean_absolute_difference_in_changes_between_members_as_percent_of_their_mean_size": 2.1}, "one-shot HSE06 against r²SCAN+rVV10": {"on_each_member's_sign": {"agree": 2, "disagree": 0}, "on_each_pair's_order": {"agree": 1, "disagree": 0}, "mean_difference": -0.15, "mean_absolute_difference_as_percent_of_the_mean_size": 19.3, "mean_absolute_difference_in_changes_between_members_as_percent_of_their_mean_size": 18.8}}}, {"quantity": "the film's energy over the compound's usual crystal, against free HF at 0 K, in meV per cation", "methods_and_checks": ["Single points, in VASP unless another code is named, on r²SCAN+rVV10 structures that the learned potential PET-MAD searched, at 0 K with static nuclei. One-shot HSE06 is HSE06's energy and levels on r²SCAN+rVV10's orbitals, without self-consistency. It hasn't been checked against measurements. A search with twice the effort, from another seed, found a lower form, by over 0.02 J/m², in 3 of 34 films with an ending or moved ions that keep their phase. The largest gain was 0.09 J/m², or 8% of their mean surface energy. The records give the forms so found, but a film with no such start may have missed as much."], "members": [{"member": "n = 1", "note": "A film that we count as having left this phase is 0.05 J/m² lower in r²SCAN+rVV10.", "r²SCAN+rVV10": 325.6, "r²SCAN": 282.4, "PBEsol": 260.1, "LDA": 270.0, "one-shot HSE06": 267.9, "HSE06": 266.1}, {"member": "n = 3", "note": "A film that we count as having left this phase is 0.14 J/m² lower in r²SCAN+rVV10. Any faces with which it leaves its phase are passed over, so its faces needn't be those that it has at other thicknesses. It was cut through a plane of cations, which left at least one face grooved or stepped, with its outer plane only partly filled. Its layers here are equal groups of cations in order of their heights as cut, and one may span two planes. It lies on another cut of the crystal than the one that breaks the fewest bonds, on which it ended higher or left its phase. Like films may lie on either cut, and a difference between them can be mainly due to that.", "r²SCAN+rVV10": -120.9, "r²SCAN": -135.8, "PBEsol": -111.2, "LDA": -185.6, "one-shot HSE06": -94.6}], "agreement": {"margin": 3.0, "all methods": {"on_each_member's_sign": {"agree": 2, "disagree": 0}, "on_each_pair's_order": {"agree": 1, "disagree": 0}}, "r²SCAN against r²SCAN+rVV10": {"on_each_member's_sign": {"agree": 2, "disagree": 0}, "on_each_pair's_order": {"agree": 1, "disagree": 0}, "mean_difference": -29.1, "mean_absolute_difference_as_percent_of_the_mean_size": 13.0, "mean_absolute_difference_in_changes_between_members_as_percent_of_their_mean_size": 6.3}, "PBEsol against r²SCAN+rVV10": {"on_each_member's_sign": {"agree": 2, "disagree": 0}, "on_each_pair's_order": {"agree": 1, "disagree": 0}, "mean_difference": -27.9, "mean_absolute_difference_as_percent_of_the_mean_size": 16.8, "mean_absolute_difference_in_changes_between_members_as_percent_of_their_mean_size": 16.8}, "LDA against r²SCAN+rVV10": {"on_each_member's_sign": {"agree": 2, "disagree": 0}, "on_each_pair's_order": {"agree": 1, "disagree": 0}, "mean_difference": -60.2, "mean_absolute_difference_as_percent_of_the_mean_size": 26.9, "mean_absolute_difference_in_changes_between_members_as_percent_of_their_mean_size": 2.0}, "one-shot HSE06 against r²SCAN+rVV10": {"on_each_member's_sign": {"agree": 2, "disagree": 0}, "on_each_pair's_order": {"agree": 1, "disagree": 0}, "mean_difference": -15.7, "mean_absolute_difference_as_percent_of_the_mean_size": 18.8, "mean_absolute_difference_in_changes_between_members_as_percent_of_their_mean_size": 18.8}}}, {"quantity": "the film's gap, in eV", "methods_and_checks": ["Single points, in VASP unless another code is named, on r²SCAN+rVV10 structures that the learned potential PET-MAD searched, at 0 K with static nuclei. One-shot HSE06 is HSE06's energy and levels on r²SCAN+rVV10's orbitals, without self-consistency. The crystals' ionisation energies in HSE06, one-shot or self-consistent, against 9 from photoemission on oxides and GaN: 7% off on average (our mark is 10%), and 3 are too large in size; the changes between them are 71% off (mark 50%), and 24 of 27 go the right way. This missed our marks. A search with twice the effort, from another seed, found a lower form, by over 0.02 J/m², in 3 of 34 films with an ending or moved ions that keep their phase. The largest gain was 0.09 J/m², or 8% of their mean surface energy. The records give the forms so found, but a film with no such start may have missed as much. With hydrogen on the faces, the levels depend on which of several nearly tied arrangements is lowest. In 33 of our first 94 watered films with several forms, those within 0.1 eV of each other differed by over 0.5 eV in the vacuum's step, and by up to 1.9 eV, or 30% of an ionisation energy. One-shot gaps are wider than self-consistent ones by 10% in TiO2, 32% in CeO2, and within 5% of them in our other compounds that had both."], "members": [{"member": "n = 1", "note": "A film that we count as having left this phase is 0.05 J/m² lower in r²SCAN+rVV10.", "r²SCAN+rVV10": 4.9, "one-shot HSE06": 6.09, "HSE06": 5.97}, {"member": "n = 3", "note": "A film that we count as having left this phase is 0.14 J/m² lower in r²SCAN+rVV10. Any faces with which it leaves its phase are passed over, so its faces needn't be those that it has at other thicknesses. It was cut through a plane of cations, which left at least one face grooved or stepped, with its outer plane only partly filled. Its layers here are equal groups of cations in order of their heights as cut, and one may span two planes. It lies on another cut of the crystal than the one that breaks the fewest bonds, on which it ended higher or left its phase. Like films may lie on either cut, and a difference between them can be mainly due to that.", "r²SCAN+rVV10": 5.16, "one-shot HSE06": 6.38}], "agreement": {"margin": 0.05, "all methods": {"on_each_member's_sign": {"agree": 2, "disagree": 0}, "on_each_pair's_order": {"agree": 1, "disagree": 0}}, "one-shot HSE06 against r²SCAN+rVV10": {"on_each_member's_sign": {"agree": 2, "disagree": 0}, "on_each_pair's_order": {"agree": 1, "disagree": 0}, "mean_difference": 1.2, "mean_absolute_difference_as_percent_of_the_mean_size": 24.0, "mean_absolute_difference_in_changes_between_members_as_percent_of_their_mean_size": 11.5}}}, {"quantity": "the crystal's ionisation energy through the film's faces, as their mean, in eV", "methods_and_checks": ["Single points, in VASP unless another code is named, on r²SCAN+rVV10 structures that the learned potential PET-MAD searched, at 0 K with static nuclei. One-shot HSE06 is HSE06's energy and levels on r²SCAN+rVV10's orbitals, without self-consistency. The crystals' ionisation energies in HSE06, one-shot or self-consistent, against 9 from photoemission on oxides and GaN: 7% off on average (our mark is 10%), and 3 are too large in size; the changes between them are 71% off (mark 50%), and 24 of 27 go the right way. This missed our marks. A search with twice the effort, from another seed, found a lower form, by over 0.02 J/m², in 3 of 34 films with an ending or moved ions that keep their phase. The largest gain was 0.09 J/m², or 8% of their mean surface energy. The records give the forms so found, but a film with no such start may have missed as much. With hydrogen on the faces, the levels depend on which of several nearly tied arrangements is lowest. In 33 of our first 94 watered films with several forms, those within 0.1 eV of each other differed by over 0.5 eV in the vacuum's step, and by up to 1.9 eV, or 30% of an ionisation energy. One-shot gaps are wider than self-consistent ones by 10% in TiO2, 32% in CeO2, and within 5% of them in our other compounds that had both."], "members": [{"member": "n = 1", "note": "A film that we count as having left this phase is 0.05 J/m² lower in r²SCAN+rVV10.", "r²SCAN+rVV10": 7.63, "one-shot HSE06": 8.33, "HSE06": 8.36}, {"member": "n = 3", "note": "A film that we count as having left this phase is 0.14 J/m² lower in r²SCAN+rVV10. Any faces with which it leaves its phase are passed over, so its faces needn't be those that it has at other thicknesses. It was cut through a plane of cations, which left at least one face grooved or stepped, with its outer plane only partly filled. Its layers here are equal groups of cations in order of their heights as cut, and one may span two planes. It lies on another cut of the crystal than the one that breaks the fewest bonds, on which it ended higher or left its phase. Like films may lie on either cut, and a difference between them can be mainly due to that.", "r²SCAN+rVV10": 7.7, "one-shot HSE06": 8.41}], "agreement": {"margin": 0.05, "all methods": {"on_each_member's_sign": {"agree": 2, "disagree": 0}, "on_each_pair's_order": {"agree": 1, "disagree": 0}}, "one-shot HSE06 against r²SCAN+rVV10": {"on_each_member's_sign": {"agree": 2, "disagree": 0}, "on_each_pair's_order": {"agree": 1, "disagree": 0}, "mean_difference": 0.705, "mean_absolute_difference_as_percent_of_the_mean_size": 9.2, "mean_absolute_difference_in_changes_between_members_as_percent_of_their_mean_size": 14.3}}}, {"quantity": "the mean surface stress, in N/m", "methods_and_checks": ["Single points, in VASP unless another code is named, on r²SCAN+rVV10 structures that the learned potential PET-MAD searched, at 0 K with static nuclei. One-shot HSE06 is HSE06's energy and levels on r²SCAN+rVV10's orbitals, without self-consistency. It hasn't been checked against measurements. A search with twice the effort, from another seed, found a lower form, by over 0.02 J/m², in 3 of 34 films with an ending or moved ions that keep their phase. The largest gain was 0.09 J/m², or 8% of their mean surface energy. The records give the forms so found, but a film with no such start may have missed as much."], "members": [{"member": "n = 1", "note": "A film that we count as having left this phase is 0.05 J/m² lower in r²SCAN+rVV10.", "r²SCAN+rVV10": 0.5}, {"member": "n = 3", "note": "A film that we count as having left this phase is 0.14 J/m² lower in r²SCAN+rVV10. Any faces with which it leaves its phase are passed over, so its faces needn't be those that it has at other thicknesses. It was cut through a plane of cations, which left at least one face grooved or stepped, with its outer plane only partly filled. Its layers here are equal groups of cations in order of their heights as cut, and one may span two planes. It lies on another cut of the crystal than the one that breaks the fewest bonds, on which it ended higher or left its phase. Like films may lie on either cut, and a difference between them can be mainly due to that.", "r²SCAN+rVV10": 0.32}]}]}